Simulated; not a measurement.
{"property": "how strain changes a hop's barrier", "host": "wurtzite GaN", "formula": "GaN", "defect": "P on a site of N paired with a vacancy of N", "symbol": "P_N–v_N", "method": "Plane-wave PAW DFT, in a supercell of 156 sites with one k-point away from Γ, Gaussian smearing of 0.01 eV and no symmetry, at 0 K and without vibrations, dispersion or spin–orbit coupling. The starts are the lowest form and the highest saddle of the lowest path for long-range travel that a search with elastic bands had found in r²SCAN, without strain and with an older build. That path keeps the vacancy within 4.5 Å of the guest. r²SCAN relaxed the atoms to 0.005 eV/Å without strain, and to 0.01 at each strain of the series. The saddle, to twice those forces, came from a minimum-mode search that tested its curvature and order once but not its ends, and was mostly followed by relaxations across that mode and our own Newton steps along it. HSE06, PBEsol and DD-r²SCAN each moved the atoms again, without strain. Each method has its own lattice and elastic constants, and its cutoff's middle is 570 eV in r²SCAN, 510 eV in HSE06, 510 eV in PBEsol and 570 eV in DD-r²SCAN. DD-r²SCAN is a dielectric-dependent global hybrid on r²SCAN, whose 18.4% of exact exchange is the inverse of r²SCAN's optical permittivity. Each relaxed cell was searched for lower electronic states. A strained one starts from the unstrained structure and magnetic order, so another form may come lower under strain. Dipoles come from the stress less the perfect supercell's, averaged over the defect's own symmetry. Charged formation energies have Kumagai and Oba's correction, with r²SCAN's static permittivity and its slope in the strain. Their dipoles take the band edge's own slope, in place of the program's estimated offset. A barrier is a plain difference of energies.", "known_error": "This kind missed its check against measurements. The main methods missed five measured migration volumes, all small, by 93% of their mean size on average. Only one was in a host with a gap, germanium, where r²SCAN has the right sign but over twice the size. No saddle's anisotropy was checked. A migration volume can depend on the supercell's size, mostly in oxides and Ge. In r²SCAN a larger supercell changed 13 of 77 migration volumes by over 10% and 0.5 Å³, with a median of 19% among those. Ten of them were among the 32 in oxides, and two among the five in Ge.", "definitions": "Strain and stress are positive in tension. The conventional cell's a lies along x and its b in the plane of x and y, and tensors are listed as xx, yy, zz, yz, xz and xy. The elastic dipole is minus the formation energy's slope in the strain, with the atoms' chemical potentials fixed. The relaxation volume is that energy's slope in the pressure, where 1 Å³ is 6.24 meV/GPa. It's the crystal's change of volume at a fixed number of sites. An atom's listed neighbours are only its nearest, and may leave out bonds that are over about a tenth longer. So these volumes and the series leave out the new site that a vacancy's atom may take elsewhere, which its formation volume and enthalpy would include. A charged defect's values depend on where its electrons go, and have the Fermi level tied to the valence band's top unless they name the conduction band. Where a strain splits either edge, dipoles and slopes take its mean. The barrier is the saddle's energy over the lowest form's, which needn't lie beside it, and leaves out the defect's formation. The migration dipole is the saddle's less the mean over the lowest form's orientations, and a positive migration volume means that pressure raises the barrier. Under biaxial strain the crystal is a film on the named plane with a free face, and under uniaxial stress a bar along the named direction with free sides, both by linear elasticity. Slopes are for the printed orientation under each equivalent plane or direction. The series takes at each sign the one that lowers the energy most, as if the defect could turn, and does so for the form and the saddle separately, so it gives the easiest copy of this hop, which needn't be enough for long-range travel. The barrier's slopes hold only while a strain splits the lowest form's orientations by less than kT.", "notes": ["Another form lay within 0.15 eV of the lowest, and could fall below it under strain.", "Another path's top lay within 0.15 eV of this saddle, and could come lower under strain.", "This charge needn't be the stable one at a given Fermi level.", "In r²SCAN the program doubted the state or energy of the saddle (replaced_spins).", "PBEsol has no value for the saddle, since its spin was shared out differently."], "host_crystal": {"space_group": "P6_3mc", "a_b_c_Å": {"r²SCAN": [3.184, 3.184, 5.184], "HSE06": [3.185, 3.185, 5.178], "PBEsol": [3.183, 3.183, 5.185], "DD-r²SCAN": [3.171, 3.171, 5.157]}, "volume_per_atom_Å3": {"r²SCAN": 11.38, "HSE06": 11.37, "PBEsol": 11.37, "DD-r²SCAN": 11.23}, "bulk_modulus_GPa": {"r²SCAN": 196, "HSE06": 199, "PBEsol": 189, "DD-r²SCAN": 209}, "elastic_constants_in_r²SCAN_GPa": {"C11": 362, "C12": 133, "C13": 94, "C33": 400, "C44": 98, "C66": 115}, "band_gap_eV": {"r²SCAN": 2.37, "HSE06": 3.22, "PBEsol": 1.89, "DD-r²SCAN": 3.81}, "gap_under_pressure_meV_per_GPa": {"r²SCAN": 35.7, "HSE06": 38.6, "PBEsol": 34.9, "DD-r²SCAN": 37.6}}, "lowest_form": {"charge": 1, "net_spin_μB": 0, "structure_in_r²SCAN": {"point_group_within_0.1_Å": "1", "in_words": "One P has 4 Ga at 2.21 to 2.23 Å, and lies on a site of N, which in the perfect crystal has 4 neighbours at a mean 1.95 Å. A site of N, which in the perfect crystal has 4 neighbours at a mean 1.95 Å, is empty, with 1 Ga at 1.73 Å, 1 Ga at 1.92 Å and 2 Ga at 2.08 to 2.13 Å from its middle. The host's other largest moves are Ga by 0.39 Å.", "nearest_atoms_Å": ["P -1.53 -0.01 -0.01", "Ga 0.32 -1.00 0.71", "Ga 3.08 -0.92 0.66", "Ga 1.53 1.96 0.71", "Ga 1.52 -0.01 -2.12", "Ga -1.66 0.02 -2.22", "Ga -1.66 2.07 0.73", "Ga -3.39 -1.02 0.72"]}, "Bader_charges_and_volumes_in_r²SCAN": "P -1.08 e and 20.8 Å³; the perfect host's Ga +1.67 e and 9.2 Å³; the perfect host's N -1.67 e and 13.6 Å³", "elastic_dipole_eV": {"r²SCAN": [12.9, 18.0, 17.1, 0.6, 0.9, -1.2], "HSE06": [13.3, 18.2, 17.4, 0.6, 0.9, -1.2], "PBEsol": [12.1, 16.6, 15.3, 0.5, 0.8, -1.2], "DD-r²SCAN": [13.6, 18.7, 18.1, 0.6, 0.9, -1.2]}, "relaxation_volume_Å3": {"r²SCAN": 13.0, "HSE06": 13.1, "PBEsol": 12.4, "DD-r²SCAN": 12.9}, "relaxation_volume_with_the_Fermi_level_at_the_conduction_band_Å3": {"r²SCAN": 18.8, "HSE06": 19.3, "PBEsol": 18.0, "DD-r²SCAN": 18.9}}, "saddle": {"charge": 1, "net_spin_μB": 0, "structure_in_r²SCAN": {"point_group_within_0.1_Å": "1", "in_words": "One P has 4 Ga at 2.20 to 2.22 Å, and lies on a site of N, which in the perfect crystal has 4 neighbours at a mean 1.95 Å. One N lies between the sites, with 1 Ga at 1.82 Å and 1 Ga at 2.17 Å. A site of N, which in the perfect crystal has 4 neighbours at a mean 1.95 Å, is empty, with 1 Ga at 1.76 Å and 3 Ga at 1.98 to 2.13 Å from its middle. A site of N, which in the perfect crystal has 4 neighbours at a mean 1.95 Å, is empty, with 4 Ga at 1.93 to 2.11 Å from its middle. The host's other largest moves are Ga by 0.32 Å. The largest moments, in μB, are -0.14 on Ga and 0.14 on Ga.", "nearest_atoms_Å": ["N 0.35 0.17 0.51", "P -1.17 -1.27 -1.89", "Ga -1.09 0.78 -1.05", "Ga 0.42 1.70 1.50", "Ga 1.88 0.50 -1.24", "Ga 1.93 -1.29 1.32", "Ga -1.02 -1.34 1.26", "Ga -2.82 1.50 1.31", "Ga 3.66 1.48 1.34", "Ga -2.97 -2.32 -1.18", "Ga 0.60 -2.39 -1.19", "Ga -1.18 -1.28 -4.11"]}, "Bader_charges_and_volumes_in_r²SCAN": "P -1.09 e and 20.4 Å³; N -1.51 e and 13.3 Å³", "elastic_dipole_eV": {"r²SCAN": [13.8, 28.7, 15.4, 2.1, 1.6, -1.0], "HSE06": [14.1, 29.1, 16.1, 2.1, 1.6, -1.0], "DD-r²SCAN": [14.4, 30.3, 16.3, 2.2, 1.9, -0.4]}, "relaxation_volume_Å3": {"r²SCAN": 15.7, "HSE06": 15.9, "DD-r²SCAN": 15.6}, "relaxation_volume_with_the_Fermi_level_at_the_conduction_band_Å3": {"r²SCAN": 21.5, "HSE06": 22.1, "DD-r²SCAN": 21.6}}, "hop": {"largest_moves_between_its_ends": "N by (3.1, -0.1, -0.1) Å", "barrier_eV": {"r²SCAN": 4.37, "HSE06": 4.53, "DD-r²SCAN": 4.68}, "migration_dipole_eV": {"r²SCAN": [-1.7, 13.3, -1.7, 2.1, 1.6, -1.0], "HSE06": [-1.6, 13.4, -1.4, 2.1, 1.6, -1.0], "DD-r²SCAN": [-1.8, 14.1, -1.8, 2.2, 1.9, -0.4]}, "migration_volume_Å3": {"r²SCAN": 2.7, "HSE06": 2.8, "DD-r²SCAN": 2.7}, "slopes_of_the_barrier": {"meV_per_%_of_biaxial_strain": {"(0 0 1)": {"r²SCAN": -124, "HSE06": -125, "DD-r²SCAN": -132}}, "meV_per_%_of_strain_under_uniaxial_stress": {"[1 0 0]": {"r²SCAN": 57, "HSE06": 57, "DD-r²SCAN": 61}, "[1 1 0]": {"r²SCAN": -80, "HSE06": -81, "DD-r²SCAN": -92}, "[0 1 0]": {"r²SCAN": -103, "HSE06": -103, "DD-r²SCAN": -102}}}, "classical_rates_with_an_assumed_prefactor_of_1e13_per_s": {"at_400_°C": {"log10_of_hops_per_s": {"r²SCAN": -19.7, "HSE06": -20.9, "DD-r²SCAN": -22.0}, "factor_at_1_GPa_of_pressure": {"r²SCAN": 0.75, "HSE06": 0.74, "DD-r²SCAN": 0.75}, "range_of_the_methods_in_decades": 2.3}, "at_1000_°C": {"log10_of_hops_per_s": {"r²SCAN": -4.3, "HSE06": -4.9, "DD-r²SCAN": -5.5}, "factor_at_1_GPa_of_pressure": {"r²SCAN": 0.86, "HSE06": 0.85, "DD-r²SCAN": 0.86}, "range_of_the_methods_in_decades": 1.2}}}, "agreement_of_the_methods": "Each of the defect's volumes and slopes has 3 to 4 methods. Of the 9 that aren't close to zero, they agree on every sign, and their range is a median 5% of the largest size.", "series_in_r²SCAN": {"hydrostatic_pressure": {"volume_change_%": [-1.5, 0.0, 1.5], "pressure_GPa": [3.05, 0.0, -2.84], "lowest_form": {"mean_distance_from_P_to_its_4_nearest_Ga_Å": [2.209, 2.219, 2.228], "mean_distance_from_an_empty_site_of_N_to_its_neighbours_Å": [1.938, 1.965, 1.991]}, "saddle": {"mean_distance_from_P_to_its_4_nearest_Ga_Å": [2.2, 2.209, 2.218], "mean_distance_from_an_empty_site_of_N_to_its_neighbours_less_any_that_has_left_its_site_Å": [1.964, 1.983, 2.003]}, "barrier_eV": [4.418, 4.369, 4.318]}, "biaxial_strain_on_(0 0 1)": {"strain_%": [-2.0, -1.0, 0.0, 1.0, 2.0], "stress_GPa": [-9.67, -4.67, 0.0, 4.32, 8.31], "volume_change_per_unit_strain": 1.53, "lowest_form": {"mean_distance_from_P_to_its_4_nearest_Ga_Å": [2.199, 2.209, 2.219, 2.229, 2.239], "mean_distance_from_an_empty_site_of_N_to_its_neighbours_Å": [1.925, 1.944, 1.965, 1.987, 2.009]}, "saddle": {"mean_distance_from_P_to_its_4_nearest_Ga_Å": [2.19, 2.199, 2.209, 2.219, 2.23], "mean_distance_from_an_empty_site_of_N_to_its_neighbours_less_any_that_has_left_its_site_Å": [1.946, 1.964, 1.983, 2.002, 2.022]}, "barrier_eV": [4.598, 4.489, 4.369, 4.242, 4.111]}, "uniaxial_stress_along_[1 0 0]_unless_another_is_named": {"strain_%": [-1.0, 0.0, 1.0], "stress_GPa": [-3.1, 0.0, 2.98], "volume_change_per_unit_strain": 0.52, "lowest_form": {"direction": ["[1 0 0]", null, "[0 1 0]"], "mean_distance_from_P_to_its_4_nearest_Ga_Å": [2.216, 2.219, 2.224], "mean_distance_from_an_empty_site_of_N_to_its_neighbours_Å": [1.961, 1.965, 1.975]}, "saddle": {"direction": ["[1 0 0]", null, "[0 1 0]"], "mean_distance_from_P_to_its_4_nearest_Ga_Å": [2.206, 2.209, 2.213], "mean_distance_from_an_empty_site_of_N_to_its_neighbours_less_any_that_has_left_its_site_Å": [1.977, 1.983, 1.991]}, "barrier_eV": [4.344, 4.369, 4.289]}}, "run_times": ["r²SCAN relaxation and search for lower states of the perfect supercell, in the DFT code (156 atoms): 181 s on 8 vCPUs (AMD EPYC).", "r²SCAN relaxation and search for lower states, in the DFT code (155 atoms): 207 s on 8 vCPUs (AMD EPYC).", "r²SCAN relaxations and searches for lower states under strain of the perfect supercell, in the DFT code, 4 runs (156 atoms): 207 to 513 s each on 8 vCPUs (AMD EPYC).", "r²SCAN relaxations and searches for lower states under strain, in the DFT code (155 atoms): 1,333 s on 8 vCPUs (AMD EPYC).", "r²SCAN saddle search and search for lower states, in the DFT code (155 atoms): 2,254 s on 8 vCPUs (AMD EPYC).", "r²SCAN saddle searches and searches for lower states under strain, in the DFT code (155 atoms): 3,981 s on 8 vCPUs (AMD EPYC).", "HSE06 relaxation and search for lower states of the perfect supercell, in the DFT code (156 atoms): 30 s on one H200.", "HSE06 relaxation and search for lower states, in the DFT code (155 atoms): 26 s on one H200.", "HSE06 saddle search and search for lower states, in the DFT code (155 atoms): 44 s on one H200.", "PBEsol relaxation and search for lower states of the perfect supercell, in the DFT code (156 atoms): 77 s on 8 vCPUs (AMD EPYC).", "PBEsol relaxation and search for lower states, in the DFT code (155 atoms): 132 s on 8 vCPUs (AMD EPYC).", "PBEsol saddle search and search for lower states, in the DFT code (155 atoms): 336 s on 8 vCPUs (AMD EPYC).", "DD-r²SCAN relaxation and search for lower states of the perfect supercell, in the DFT code (156 atoms): 40 s on one H200.", "DD-r²SCAN relaxation and search for lower states, in the DFT code (155 atoms): 36 s on one H200.", "DD-r²SCAN saddle search and search for lower states, in the DFT code (155 atoms): 78 s on one H200."]}